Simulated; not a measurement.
{"formula": "CdAsP", "space_group": "I2_12_12_1", "property": "Seebeck coefficient against doping and temperature", "of": {"carriers": "electrons"}, "method": {"name": "Boltzmann equation at a constant relaxation time, on HSE06's bands with spin–orbit coupling, as our own script fitted them to its levels and r²SCAN's", "program": "The DFT code and BoltzTraP2 26.3.1", "known_error": "In our tests on 16 doped crystals with gaps under 1 eV in r²SCAN, it missed 66 measured coefficients by 20 μV/K in the median, and nine in ten by under 70."}, "notes": ["BoltzTraP2 interpolated the bands from 440 k-points that symmetry leaves distinct, and misses further points near the edges by about 1 meV.", "Each mass is that of one parabolic band with as many electrons and the same conductivity or Seebeck coefficient.", "The values without an axis are for grains of all orientations side by side.", "While one sign of carrier conducts, the coefficient depends on how the relaxation time changes with energy, and not on its length. The second set of values has scattering in proportion to the density of states, which in doped crystals missed measurements by more, nearly always falling short, and sometimes had the wrong sign.", "Doping only moves the Fermi level in the static crystal's bands, which is crude at 10²¹ per cm³. Phonon drag and polarons are left out, and whether the crystal can be so doped or so heated isn't calculated."], "caution": "Some of these results are doubtful; see the notes after them.", "values": {"net_doping_per_cm3": [1e+18, 1e+19, 1e+20, 1e+21], "seebeck_coefficient_microvolt_per_K": {"300 K": [-374, -188, -70, null], "600 K": [-479, -286, -126, null], "900 K": [-541, -347, -170, null]}, "seebeck_coefficient_with_scattering_by_density_of_states_microvolt_per_K": {"300 K": [-321, -140, -37, null], "600 K": [-412, -220, -75, null], "900 K": [-470, -276, -110, null]}, "seebeck_coefficient_by_axis_microvolt_per_K": {"a": {"300 K": [-372, -185, -63, null], "600 K": [-470, -277, -117, null], "900 K": [-531, -337, -161, null]}, "b": {"300 K": [-384, -201, -89, null], "600 K": [-511, -318, -149, null], "900 K": [-572, -378, -191, null]}, "c": {"300 K": [-376, -191, -80, null], "600 K": [-493, -300, -138, null], "900 K": [-556, -363, -181, null]}}, "conductivity_over_relaxation_time_1e18_per_ohm_m_s": {"300 K": [0.11, 1.1, 11, null], "600 K": [0.11, 1.1, 11, null], "900 K": [0.11, 1.1, 11, null]}, "conductivity_over_relaxation_time_by_axis_1e18_per_ohm_m_s": {"a": {"300 K": [0.23, 2.3, 22, null], "600 K": [0.23, 2.2, 21, null], "900 K": [0.21, 2.1, 20, null]}, "b": {"300 K": [0.029, 0.29, 4.2, null], "600 K": [0.034, 0.35, 4.4, null], "900 K": [0.04, 0.4, 4.5, null]}, "c": {"300 K": [0.059, 0.59, 6.9, null], "600 K": [0.063, 0.64, 7.1, null], "900 K": [0.067, 0.68, 7.2, null]}}, "undoped_seebeck_coefficient_microvolt_per_K": {"600 K": -375, "900 K": -276}, "undoped_seebeck_coefficient_with_scattering_by_density_of_states_microvolt_per_K": {"600 K": -856, "900 K": -592}, "undoped_seebeck_coefficient_by_axis_microvolt_per_K": {"a": {"600 K": -530, "900 K": -370}, "b": {"600 K": 18, "900 K": -79}, "c": {"600 K": -181, "900 K": -154}}, "undoped_conductivity_over_relaxation_time_1e18_per_ohm_m_s": {"600 K": 8e-05, "900 K": 0.0067}, "undoped_conductivity_over_relaxation_time_by_axis_1e18_per_ohm_m_s": {"a": {"600 K": 0.00015, "900 K": 0.012}, "b": {"600 K": 3.4e-05, "900 K": 0.003}, "c": {"600 K": 5.3e-05, "900 K": 0.0047}}, "undoped_carriers_of_each_sign_per_cm3": {"600 K": 510000000000000.0, "900 K": 4.3e+16}, "fermi_level_above_the_conduction_band_bottom_eV": {"300 K": [-0.04, 0.03, 0.18, null], "600 K": [-0.15, -0.02, 0.17, null], "900 K": [-0.28, -0.09, 0.14, null]}, "conductivity_mass_in_electron_masses": {"300 K": [0.26, 0.26, 0.26, null], "600 K": [0.26, 0.26, 0.26, null], "900 K": [0.26, 0.26, 0.27, null]}, "seebeck_mass_in_electron_masses": {"300 K": [0.39, 0.4, 0.52, null], "600 K": [0.45, 0.46, 0.52, null], "900 K": [0.49, 0.49, 0.53, null]}, "highest_power_factor_over_relaxation_time_1e10_W_per_m_K2_s": {"300 K": 5.3, "600 K": 17, "900 K": 33}, "doping_at_that_power_factor_per_cm3": {"300 K": 1e+20, "600 K": 1e+20, "900 K": 2e+20}, "seebeck_coefficient_at_that_power_factor_microvolt_per_K": {"300 K": -70, "600 K": -105, "900 K": -121}, "with_a_coefficient_of_at_least_100_microvolt_per_K": {"highest_power_factor_over_relaxation_time_1e10_W_per_m_K2_s": {"300 K": 4.7}, "doping_at_that_power_factor_per_cm3": {"300 K": 4e+19}, "seebeck_coefficient_at_that_power_factor_microvolt_per_K": {"300 K": -101}}, "gap_of_these_bands_eV": 1.16}, "structure": {"cell": {"a": 4.594, "b": 7.627, "c": 8.175}, "sites": [["Cd", "4a", 0.1351, 0, 0.25], ["As", "4b", 0.25, 0.5579, 0], ["P", "4c", 0, 0.25, 0.6711]], "relaxed_in": "r²SCAN", "starting_structure": "a calculated one from the Materials Project"}, "ground_state": {"method": "r²SCAN", "program": "dft", "energy_above_hull_meV_per_atom": 30, "magnetic_order": "none"}, "notes_on_the_results": {"notes": ["The bands are r²SCAN's, corrected by a fit to HSE06's own levels at 44 k-points. Near the edges the fit misses a point that is left out of it by about 3 meV, on average.", "The bands have a gap of 1.16 eV, against a gap of 0.83 eV in r²SCAN with spin–orbit coupling.", "Within 0.3 eV of their bottom, the conduction bands have minima at Γ (one valley) and at a point near k = (0.65, 0, 0) (2 valleys, 0.12 eV higher). Here k is in the reciprocal axes of the conventional cell. Valleys with a barrier of under 15 meV between them count as one.", "The undoped values hang on the gap, and the coefficient above all on the assumption that electrons and holes have the same relaxation time. At 600 and 900 K they hold only for a perfect crystal, since a real one's defects can outnumber so few carriers. At 600 K the coefficient can be tens of μV/K off, since the sums count no state over 18 kT from the Fermi level. At 300 K the gap is too wide for the sums to give them.", "A null Seebeck coefficient at one doping is where the Fermi level would lie over 0.5 eV beyond the gap, which wasn't calculated.", "The highest power factor is sought among the dopings of 10¹⁷ to 10²¹ per cm³ that give the coefficient the carriers' own sign, and leave the Fermi level within 0.5 eV of the gap. At 300 K its coefficient is under 100 μV/K in size, so the carriers' own conduction of heat would leave a poor thermoelectric.", "The remaining notes are on the crystal's structure and ground state.", "At its size, the gap in r²SCAN is typically 20 to 40% too narrow, by our tests, and can be under half the real one."]}, "run_times": {"this_property": ["r²SCAN+SOC single point with band energies, 6 runs (6 atoms, 144 k-points): from 10 s (bands at 12 k-points) to 25 s (bands at 151 k-points) on 16 vCPUs (AMD EPYC), summing to 1.8 min.", "r²SCAN+SOC single point with band energies, 3 runs (6 atoms, 144 k-points): from 22 s (bands at 4 k-points) to 28 s (bands at 11 k-points) on 4 vCPUs (AMD EPYC), summing to 73 s.", "Gaussian-process model of a hybrid's correction to the bands, 3 runs: 1 to 2 s each on 4 vCPUs (Intel Xeon), summing to 5 s.", "HSE06+SOC single point with band energies, 2 runs (6 atoms, 45 k-points, light settings): 74 s (bands at 18 k-points) and 77 s (bands at 14 k-points) on 16 vCPUs (AMD EPYC).", "BoltzTraP2, band interpolation and Boltzmann transport (6 atoms, 10 bands, 440 irreducible k-points): 20 s on 4 vCPUs (Intel Xeon).", "BoltzTraP2, band interpolation and search for valleys (6 atoms, 10 bands, 440 irreducible k-points): 16 s on 4 vCPUs (Intel Xeon).", "Together these used 77 vCPU-minutes."]}}